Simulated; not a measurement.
{"what": "the C 1s XPS line at a defect", "defect": "a vacancy of Si", "place": "6.8 Å into the 4H-SiC from interface 2, 4H-SiC(11-20) under SiO₂", "stack": "SiO₂ on 4H-SiC(11-20)", "series": ["XPS lines: the Si vacancy in a stack of SiO₂ on 4H-SiC(11-20), by its depth at interface 2, 4H-SiC(11-20) under SiO₂"], "model": "The clean cell has 247 atoms and is 10.7 × 10.1 Å in the plane. It repeats 15 Å of 4H-SiC and 11 Å of amorphous SiO₂, with no vacuum. In the plane the 4H-SiC has r²SCAN's lattice constant (a = 3.078 Å). The film is one small, fully bonded network of about 2.2 g/cm³, which stands in for the glass. Interface 1 has seven Si–O, four C–Si and three C–O bonds to the film. Interface 2 has seven Si–O, five C–Si and two C–O bonds to the film. The cell is one of 48 networks that were annealed by switching bonds under a model of springs, with four H atoms on chosen sorts of site. The learned potential PET-MAD relaxed the lowest, and r²SCAN chose among eight for a low energy, a clean gap, a small field in the channel and a usual density. The cell was aged until 47 anneals and pushes with PET-MAD proposed nothing that r²SCAN put 0.01 eV lower. r²SCAN then relaxed its atoms and its period. A real interface has many local structures, and this is only one.", "method": "XPS binding energies by ΔSCF in VASP 6.6.1, with plane waves to 420 eV and PAW potentials, in the screened hybrid HSE06, the meta-GGA r²SCAN and the GGA PBEsol, each self-consistent. A binding energy is the total energy with one core electron taken from one atom, less the ground state's, with the atoms held. The valence electrons relax about the hole. The hole is spherical and has no spin, and the other core electrons are frozen, so there are no multiplets, spin–orbit splittings, satellites or widths. The structures were relaxed beforehand in our DFT code's HSE06. The runs have the one k-point (¼, ¼, ¼). The electron leaves the cell, and the hole's periodic images are removed by this study's own solution of Komsa and Pasquarello's model, with the layers' calculated optical permittivities. That leaves a lone hole at its nearest interface, with the thick layer on each side going on for ever, and with any layer of under 8.5 Å between them as it is. No layer has free carriers. The defect has the lowest form that a search found near its site, from starts that were built by rule or proposed by learned potentials. It's named as it was built, and its bonds show what it became. Only a few of the added and near atoms have a hole. Most near ones were picked for a bond to an added atom or for the largest change of their potential in our DFT code, so they aren't typical. Each charge has the spin that a search for lower electronic states found in our DFT code, and keeps it with the hole. Of the charges that stayed at the defect, those given are up to three that HSE06 has lowest as the Fermi level crosses the gap of 4H-SiC, with the one at its top, and the neutral one of a bare O vacancy. None under −4 was tried, and those over +4 only for some impurities and added protons. The defect's own images are removed by that model too, with static permittivities, and its cell is lined up with the clean stack at the far atoms. The PAW files are C, H, O and Si_GW. VASP's warning from BRMIX comes once, as a charged cell's run starts from neutral atoms' densities, and is harmless there. Where mixing didn't settle, a run went on by direct minimisation, and any error from FEXCP is that first try's.", "known_errors": "Against measurements, this study's HSE06 values (r²SCAN's at metals) were off on average by 0.32 eV (28.4%) in 55 shifts of atoms at interfaces or defects (with the right sign in 50 of the 51 of 0.3 eV or more), 0.33 eV (12.1%) in 16 shifts between layers (with the right sign in 16 of the 16 of 0.3 eV or more) and 0.42 eV (42% of a typical shift of 1 eV) in 38 lines counted from another element's or from a metal's Fermi level. Our marks are 25% with nine right signs in ten for each of the first two groups, and 0.5 eV for the third. By those, the first misses. Without GeO₂'s values, whose miss led us to change Ge's PAW file, the first group was 0.29 eV (26.6%) off, and the first misses. 49 more measured values have no calculated one. A measured peak's assignment to a bonding is itself often inferred, and some were measured on another shell, as Ga's and Ge's 3d. As a test of the frozen core, HSE06's shifts between gas molecules were set against all-electron ΔSCF in PySCF: C 1s was, on average over 6 shifts, 0.09 eV (2%) off, mostly too large. In r²SCAN, a cell of twice the area moved six shifts in three clean stacks by up to 0.04 eV (4% of a shift of 1 eV), and a 4 × 4 mesh of k-points by up to 0.01. A shift between two layers includes this model's interface dipole. Its error can only be judged from the band offsets, which have the functional's own error too. Over this study's defects the size checks average 0.02, 0.03 and 0.07 eV at charges 0, ±1 and ±2 (about 9, 3 and 6% of the initial-state changes), though far-reaching forms have none. At ±3 and ±4, where few have one, the correction for the defect's images averages 0.4 eV (25%). No higher charge has one, so those are the least sure. ", "notes": ["With the defect in charge +2, a neighbouring C has moved into the vacant site; C88 lies 2.4 Å from its own site in the clean stack; C88 has moved onto the site of Si77.", "With the defect in charge +1, a neighbouring C has moved into the vacant site; C88 lies 2.4 Å from its own site in the clean stack; C88 has moved onto the site of Si77.", "An unpaired electron splits the lines of the atoms that it lies on, and the values are of the mean.", "No value is given where it wasn't run, as r²SCAN's hole had drawn electrons into an empty level. That is so in HSE06 for C88 in charge +2.", "No value is given where the hole pulls an empty level under the filled ones, and draws electrons into it, which sudden photoemission need not do. That is so in r²SCAN and PBEsol for C88 in charge +2, and in PBEsol for C88 in charge +1, C88 in charge −3 and C56 in charge −3."], "conventions": "A shift is positive where the binding energy is higher, and counts from a layer's mean line in the clean stack: C 1s from that of the 4H-SiC. A mean line is that of the layer's regular inner atoms, with their mean initial state and the mean screening of up to three of them. A shift's initial-state part is that of the core's Kohn–Sham level in the ground state, and its final-state part is the rest, which comes from how the hole is screened. Each binding energy is calculated as a difference from the same line in a gas, and put on an absolute scale by the measured C 1s at 290.91 eV in CH₄ (as given in Huang, J. Chem. Theory Comput., 20, 7990, 2024). A shift uses no measured value. The valence edge of 4H-SiC is its bulk's, at the layer's middle in the clean stack, in each functional's own bands, and a crystal's includes spin–orbit coupling. Its distance from this cell's last filled level is our DFT code's, with r²SCAN's for PBEsol. A measurement from the Fermi level is higher by that level's height over the edge. An IAO charge is an atom's charge in our DFT code's intrinsic atomic orbitals, in HSE06, without the hole. Atoms keep their numbers in the clean stack. A depth counts from the plane that divides two layers, which an interface's own atoms can lie on either side of. Both interfaces are 4H-SiC(11-20) under SiO₂. Added atoms follow the last. A change is an atom's binding energy with the defect, less its own in the clean stack. Places in Å count from the defect's centre, with z across the layers. In the model of the images the defect is three Gaussian charges of either sign, at that centre and 4 Å above and below it, which add up to its own and are fitted to the far atoms' levels. A size check is what a cell of twice the area, relaxed again, would add to a line's initial-state part, going by the potential at that atom in our DFT code's HSE06. The values don't include it.", "mean_lines_of_the_clean_stack": [{"line": "C 1s", "layer": "4H-SiC", "inner_atoms": 48, "of_which_a_hole_counts_in_the_mean": 1, "shift_eV": "the zero", "C 1s binding energy from the valence edge of 4H-SiC, eV": {"HSE06": 281.5, "r²SCAN": 281.83, "PBEsol": 282.27}, "standard_deviation_of_their_initial_state_shifts_in_PBEsol_eV": 0.05, "slope_of_the_layer's_initial_state_shifts_along_z_in_PBEsol_eV_per_nm": -0.04, "part of the line that is screening by the other layers, in the continuum model, eV": 0.04}], "the_same_atoms_in_the_clean_stack": [{"atom": "C88", "place": "6.9 Å into the 4H-SiC from interface 1", "bonds_angstrom": {"Si109": 1.877, "Si95": 1.881, "Si77": 1.881, "Si87": 1.895}, "iao_charge": -1.07, "C 1s shift, eV": {"HSE06": -0.03, "r²SCAN": -0.03, "PBEsol": -0.03}, "parts_of_PBEsol's_shift_eV": {"initial_state": -0.05, "final_state": 0.02}}, {"atom": "C56", "place": "5.3 Å into the 4H-SiC from interface 2", "bonds_angstrom": {"Si63": 1.879, "Si77": 1.88, "Si45": 1.881, "Si55": 1.896}, "iao_charge": -1.07, "C 1s shift, eV": {"HSE06": -0.01, "r²SCAN": -0.01, "PBEsol": -0.01}, "parts_of_PBEsol's_shift_eV": {"initial_state": -0.03, "final_state": 0.02}}], "with_the_defect": [{"charge": "+2", "net_spin_moment_mu_B": 0, "Fermi levels at which our DFT code's HSE06 has it lowest of the charges that stayed at the defect, in eV over the valence edge of 4H-SiC where that layer comes nearest, in a gap of 3.13 eV": [0.0, 1.32], "place": "6.8 Å into the 4H-SiC from interface 2", "new_bonds_angstrom": {"C56–C88": 1.51, "C68–C88": 1.52, "C78–C88": 1.53}, "broken_bonds_angstrom": {"Si87–C88": 3.6, "C88–Si95": 3.57, "C88–Si109": 3.53}, "atoms_with_a_hole": [{"atom": "C88", "which": "0.5 Å from the defect's centre", "place": "6.4 Å into the 4H-SiC from interface 2", "bonds_angstrom": {"C56": 1.509, "C68": 1.517, "C78": 1.528}, "bond_angles_degrees": [119, 119, 120], "iao_charge": 0.17, "size_check_eV": -0.03}, {"atom": "C56", "which": "1.6 Å from the defect's centre", "place": "5.5 Å into the 4H-SiC from interface 2", "bonds_angstrom": {"C88": 1.509, "Si63": 1.962, "Si55": 1.976, "Si45": 1.99}, "iao_charge": -0.71, "C 1s shift, eV": {"HSE06": 1.9, "r²SCAN": 1.83, "PBEsol": 1.7}, "parts_of_PBEsol's_shift_eV": {"initial_state": 1.92, "final_state": -0.22}, "change_eV": {"HSE06": 1.9, "r²SCAN": 1.84, "PBEsol": 1.71}, "parts_of_PBEsol's_change_eV": {"initial_state": 1.95, "final_state": -0.24}, "size_check_eV": -0.04}], "near_atoms_angstrom": {"C88": [-0.24, 0.18, -0.4], "C56": [0.72, -0.5, -1.35], "C68": [-1.55, -0.5, -0.06], "C78": [-0.05, 1.66, -0.07], "Si55": [0.83, -2.47, -1.47], "Si63": [2.6, 0.05, -1.49], "Si89": [-2.6, 0.03, 1.49], "Si79": [1.74, 2.46, -0.03], "Si91": [-0.91, 2.45, 1.5], "Si67": [-1.74, -2.48, -0.01], "Si45": [-0.05, 0.06, -3.1], "Si109": [0.06, -0.03, 3.11], "Si57": [-2.68, 0.04, -1.59], "C74": [0.01, -3.12, 0.07], "Si59": [-0.94, 2.53, -1.61], "Si95": [2.71, -0.02, 1.6], "Si87": [0.92, -2.59, 1.6]}, "PBEsol's initial-state changes of the near atoms' lines, with no hole, eV": {"C88 1s": 4.26, "C56 1s": 1.95, "C68 1s": 1.95, "C78 1s": 1.85, "Si55 2p": 0.88, "Si63 2p": 0.91, "Si89 2p": 0.94, "Si79 2p": 0.91, "Si91 2p": 0.91, "Si67 2p": 0.91, "Si45 2p": 0.96, "Si109 2p": 1.31, "Si57 2p": 0.97, "C74 1s": 1.0, "Si59 2p": 0.93, "Si95 2p": 1.27, "Si87 2p": 1.27}}, {"charge": "+1", "net_spin_moment_mu_B": 1, "hirshfeld_spins_in_dft's_HSE06": {"C88": 0.47}, "Fermi levels at which our DFT code's HSE06 has it lowest of the charges that stayed at the defect, in eV over the valence edge of 4H-SiC where that layer comes nearest, in a gap of 3.13 eV": [1.33, 2.03], "place": "6.8 Å into the 4H-SiC from interface 2", "new_bonds_angstrom": {"C56–C88": 1.56, "C68–C88": 1.57, "C78–C88": 1.57}, "broken_bonds_angstrom": {"Si87–C88": 3.57, "C88–Si95": 3.54, "C88–Si109": 3.48}, "atoms_with_a_hole": [{"atom": "C88", "which": "0.5 Å from the defect's centre", "place": "6.5 Å into the 4H-SiC from interface 2", "bonds_angstrom": {"C56": 1.562, "C78": 1.568, "C68": 1.569}, "bond_angles_degrees": [118, 119, 119], "iao_charge": -0.04, "C 1s shift, eV": {"HSE06": 2.63, "r²SCAN": 2.55}, "change_eV": {"HSE06": 2.67, "r²SCAN": 2.59}, "size_check_eV": -0.03}, {"atom": "C56", "which": "1.7 Å from the defect's centre", "place": "5.5 Å into the 4H-SiC from interface 2", "bonds_angstrom": {"C88": 1.562, "Si45": 1.923, "Si63": 1.926, "Si55": 1.945}, "iao_charge": -0.75, "C 1s shift, eV": {"HSE06": 1.12, "r²SCAN": 1.1, "PBEsol": 1.07}, "parts_of_PBEsol's_shift_eV": {"initial_state": 1.17, "final_state": -0.1}, "change_eV": {"HSE06": 1.13, "r²SCAN": 1.11, "PBEsol": 1.08}, "parts_of_PBEsol's_change_eV": {"initial_state": 1.2, "final_state": -0.12}, "size_check_eV": -0.02}], "near_atoms_angstrom": {"C88": [-0.23, 0.18, -0.37], "C56": [0.74, -0.5, -1.39], "C68": [-1.6, -0.51, -0.07], "C78": [-0.06, 1.71, -0.08], "Si55": [0.84, -2.44, -1.47], "Si63": [2.58, 0.04, -1.48], "Si89": [-2.59, 0.01, 1.48], "Si91": [-0.89, 2.45, 1.48], "Si79": [1.72, 2.46, -0.02], "Si67": [-1.74, -2.45, 0.0], "Si45": [-0.03, 0.05, -3.07], "Si109": [0.07, -0.05, 3.09], "Si57": [-2.67, 0.03, -1.56], "C74": [0.01, -3.11, 0.07], "Si59": [-0.93, 2.53, -1.58], "Si95": [2.71, -0.02, 1.6], "Si87": [0.92, -2.57, 1.6]}, "PBEsol's initial-state changes of the near atoms' lines, with no hole, eV": {"C88 1s": 2.83, "C56 1s": 1.2, "C68 1s": 1.2, "C78 1s": 1.12, "Si55 2p": 0.42, "Si63 2p": 0.44, "Si89 2p": 0.48, "Si91 2p": 0.46, "Si79 2p": 0.46, "Si67 2p": 0.46, "Si45 2p": 0.32, "Si109 2p": 0.99, "Si57 2p": 0.34, "C74 1s": 0.59, "Si59 2p": 0.31, "Si95 2p": 0.97, "Si87 2p": 0.84}}, {"charge": "−3", "net_spin_moment_mu_B": 1, "hirshfeld_spins_in_dft's_HSE06": {"C68": 0.56}, "Fermi levels at which our DFT code's HSE06 has it lowest of the charges that stayed at the defect, in eV over the valence edge of 4H-SiC where that layer comes nearest, in a gap of 3.13 eV": [2.75, 3.13], "place": "6.8 Å into the 4H-SiC from interface 2", "atoms_with_a_hole": [{"atom": "C88", "which": "2.1 Å from the defect's centre", "place": "6.7 Å into the 4H-SiC from interface 1", "bonds_angstrom": {"Si109": 1.766, "Si87": 1.779, "Si95": 1.781}, "bond_angles_degrees": [114, 115, 115], "iao_charge": -1.19, "C 1s shift, eV": {"HSE06": -3.22, "r²SCAN": -3.17}, "change_eV": {"HSE06": -3.19, "r²SCAN": -3.14}, "size_check_eV": 0.06}, {"atom": "C56", "which": "2.1 Å from the defect's centre", "place": "5.1 Å into the 4H-SiC from interface 2", "bonds_angstrom": {"Si45": 1.768, "Si63": 1.78, "Si55": 1.781}, "bond_angles_degrees": [114, 115, 117], "iao_charge": -1.19, "C 1s shift, eV": {"HSE06": -3.21, "r²SCAN": -3.16}, "change_eV": {"HSE06": -3.2, "r²SCAN": -3.15}, "size_check_eV": 0.05}], "near_atoms_angstrom": {"C78": [-0.02, 2.02, -0.02], "C88": [0.98, -0.71, 1.69], "C68": [-1.96, -0.71, 0.0], "C56": [0.98, -0.71, -1.7], "Si79": [1.71, 2.48, -0.01], "Si109": [0.04, -0.03, 3.02], "Si63": [2.61, -0.02, -1.52], "Si91": [-0.87, 2.49, 1.48], "Si95": [2.61, -0.03, 1.53], "Si55": [0.89, -2.48, -1.5], "Si45": [0.05, -0.02, -3.03], "Si59": [-0.87, 2.5, -1.51], "Si57": [-2.64, 0.0, -1.54], "Si89": [-2.64, 0.0, 1.54], "Si87": [0.89, -2.48, 1.55], "Si67": [-1.75, -2.54, 0.01], "C74": [0.01, -3.18, 0.03]}, "PBEsol's initial-state changes of the near atoms' lines, with no hole, eV": {"C78 1s": -2.52, "C88 1s": -2.63, "C68 1s": -1.25, "C56 1s": -2.7, "Si79 2p": -1.5, "Si109 2p": -1.54, "Si63 2p": -1.55, "Si91 2p": -1.51, "Si95 2p": -1.52, "Si55 2p": -1.65, "Si45 2p": -1.61, "Si59 2p": -1.54, "Si57 2p": -1.29, "Si89 2p": -1.28, "Si87 2p": -1.61, "Si67 2p": -1.33, "C74 1s": -1.37}}], "agreement_of_the_functionals_on_the_changes": {"margin": 0.1, "all methods": {"on_each_atom's_sign": {"agree": 5, "disagree": 0}, "on_each_pair's_order": {"agree": 9, "disagree": 0, "too_close_to_tell": 1}}, "r²SCAN against HSE06": {"on_each_atom's_sign": {"agree": 5, "disagree": 0}, "on_each_pair's_order": {"agree": 9, "disagree": 0, "too_close_to_tell": 1}, "mean_difference": -0.012, "mean_absolute_difference_as_percent_of_the_mean_size": 2.2, "mean_absolute_difference_in_changes_between_atoms_as_percent_of_their_mean_size": 2.2}, "PBEsol against HSE06": {"on_each_atom's_sign": {"agree": 2, "disagree": 0}, "on_each_pair's_order": {"agree": 1, "disagree": 0}, "mean_difference": -0.12, "mean_absolute_difference_as_percent_of_the_mean_size": 7.9, "mean_absolute_difference_in_changes_between_atoms_as_percent_of_their_mean_size": 18.2}}, "median minutes for one hole on 32 CPUs, with each functional starting from the last one's orbitals": {"PBEsol": 4.5, "r²SCAN": 4.9, "HSE06": 21.6}, "run_times": ["single points of the ground state in VASP, in PBEsol, then r²SCAN, then HSE06, 4 runs (246 to 247 atoms): 1,082 to 3,030 s each on 32 vCPUs (AMD EPYC).", "single points with a core hole in VASP, in PBEsol, then r²SCAN, then HSE06, 8 runs (246 to 247 atoms): 1,143 to 4,630 s each on 32 vCPUs (AMD EPYC, Intel Xeon).", "single points with a core hole in VASP, in PBEsol, then r²SCAN, 2 runs (246 atoms): 511 to 733 s each on 32 vCPUs (AMD EPYC, Intel Xeon)."]}